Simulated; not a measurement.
{"series": "Zn adatoms on metals' bcc (110) faces", "what_changes": "the substrate's metal", "about": "These values are gathered from the members' own records, and the series may have further members that aren't given here. A pair of members is compared in the methods that have both. The methods disagree on it if two put it in opposite orders, each by more than any stated margin, and it's otherwise too close to tell if one is within that margin. Signs are counted likewise. A percentage is null where the mean size is within the margin. Agreement between methods doesn't show that they're right.", "quantities": [{"quantity": "barrier for hopping, in the easiest direction, in eV", "methods_and_checks": ["Plane-wave PAW in the DFT code. Sites and paths were searched on a learned potential that was corrected to each member's first method, and were converged in every semilocal one, while any hybrid's values are single points. A barrier for hopping is the highest saddle on the lowest route that was found from the adatom's lowest site to a copy of it, less that site's energy. On flat faces, mostly of metals, r²SCAN+rVV10's barriers have a median error of 26% against 87 measurements, which misses our mark of 20%."], "members": [{"member": "V(110)", "note": "Its own record lists a doubt.", "PBEsol": 0.059, "r²SCAN+rVV10": 0.11, "RPBE": 0.051}, {"member": "Fe(110)", "RPBE": 0.105, "r²SCAN+rVV10": 0.127}, {"member": "Nb(110)", "r²SCAN+rVV10": 0.141, "PBEsol": 0.156, "RPBE": 0.105}, {"member": "Mo(110)", "r²SCAN+rVV10": 0.267, "PBEsol": 0.244, "RPBE": 0.182}, {"member": "Ta(110)", "r²SCAN+rVV10": 0.177, "PBEsol": 0.204, "RPBE": 0.139}, {"member": "W(110)", "r²SCAN+rVV10": 0.316, "PBEsol": 0.294, "RPBE": 0.216}], "agreement": {"margin": 0.02, "RPBE against r²SCAN+rVV10": {"on_each_member's_sign": {"agree": 6, "disagree": 0}, "on_each_pair's_order": {"agree": 13, "disagree": 0, "too_close_to_tell": 2}, "mean_difference": -0.0567, "mean_absolute_difference_as_percent_of_the_mean_size": 29.9, "mean_absolute_difference_in_changes_between_members_as_percent_of_their_mean_size": 37.6}, "PBEsol against r²SCAN+rVV10": {"on_each_member's_sign": {"agree": 5, "disagree": 0}, "on_each_pair's_order": {"agree": 10, "disagree": 0}, "mean_difference": -0.0108, "mean_absolute_difference_as_percent_of_the_mean_size": 13.6, "mean_absolute_difference_in_changes_between_members_as_percent_of_their_mean_size": 36.1}}}, {"quantity": "adsorption energy, in eV", "methods_and_checks": ["Plane-wave PAW in the DFT code. Sites and paths were searched on a learned potential that was corrected to each member's first method, and were converged in every semilocal one, while any hybrid's values are single points. An adsorption energy is from the clean slab and the free atom, and is negative where the atom binds. Against 26 measured adsorption energies of metal atoms, nearly all on metals, r²SCAN+rVV10's median error is 26% (0.53 eV; always guessing the measured median gives 15%), and it binds too strongly in 21. That misses our mark of 10%."], "members": [{"member": "V(110)", "note": "Its own record lists a doubt.", "PBEsol": -1.772, "r²SCAN+rVV10": -1.868, "RPBE": -1.164}, {"member": "Fe(110)", "RPBE": -1.249, "r²SCAN+rVV10": -2.005}, {"member": "Nb(110)", "r²SCAN+rVV10": -1.725, "PBEsol": -1.613, "RPBE": -0.987}, {"member": "Mo(110)", "r²SCAN+rVV10": -1.91, "PBEsol": -1.814, "RPBE": -1.128}, {"member": "Ta(110)", "r²SCAN+rVV10": -2.013, "PBEsol": -1.841, "RPBE": -1.206}, {"member": "W(110)", "r²SCAN+rVV10": -1.996, "PBEsol": -1.868, "RPBE": -1.175}], "agreement": {"margin": 0.02, "all methods": {"on_each_member's_sign": {"agree": 6, "disagree": 0}, "on_each_pair's_order": {"agree": 10, "disagree": 2, "too_close_to_tell": 3}}, "RPBE against r²SCAN+rVV10": {"on_each_member's_sign": {"agree": 6, "disagree": 0}, "on_each_pair's_order": {"agree": 10, "disagree": 1, "too_close_to_tell": 4}, "mean_difference": 0.768, "mean_absolute_difference_as_percent_of_the_mean_size": 40.0, "mean_absolute_difference_in_changes_between_members_as_percent_of_their_mean_size": 42.2}, "PBEsol against r²SCAN+rVV10": {"on_each_member's_sign": {"agree": 5, "disagree": 0}, "on_each_pair's_order": {"agree": 9, "disagree": 0, "too_close_to_tell": 1}, "mean_difference": 0.121, "mean_absolute_difference_as_percent_of_the_mean_size": 6.3, "mean_absolute_difference_in_changes_between_members_as_percent_of_their_mean_size": 26.1}}}]}